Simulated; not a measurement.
{"formula": "Dy2Co2Al", "space_group": "Immm", "property": "magnetic ordering temperature, exchange couplings and magnons", "method": {"name": "r²SCAN linear response, with a classical Monte Carlo", "program": "Our DFT code and UppASD 6.0.2"}, "notes": ["The spins are turned slightly, with all the electrons free to relax, and the energy is mapped on E = −Σ J e·e over pairs of unit vectors, so a positive J favours parallel spins.", "The model leaves out anisotropy, which can hold a collinear order against a small gain.", "The Curie–Weiss temperature is much rougher than an ordering temperature, and can have the wrong sign where couplings compete.", "A coupling's neighbours are the number of such pairs that an atom of its first site has, on average.", "The remaining notes are on the crystal's structure and ground state.", "Dy is calculated as trivalent, with its 4f electrons held in the core, so their moment and levels are left out. Its PAW file is pslibrary's, regenerated with an added f projector that was set by agreement with VASP.", "r²SCAN puts the magnetic metals Cr, Fe and Co too low in energy beside many of their compounds, so one that has been made can seem unstable, most of all where that element is among its competing phases.", "r²SCAN can give a metal moments that are too large, or that the real one lacks, and can choose the wrong order."], "caution": "Some of these results are doubtful; see the notes after them.", "structure": {"cell": {"a": 4.111, "b": 5.319, "c": 8.46}, "sites": [["Dy", "4i", 0, 0, 0.2949], ["Co", "4g", 0, 0.2868, 0], ["Al", "2b", 0, 0.5, 0.5]], "relaxed_in": "r²SCAN", "starting_structure": "a calculated one from the Materials Project"}, "values": {"neel_temperature_without_4f_moments_K": null, "mean_field_temperature_without_4f_moments_K": null, "curie_weiss_temperature_without_4f_moments_K": 424, "model_keeps_the_order": false, "magnon_bandwidth_meV": null, "mean_spins_with_what_they_induce_μB": {"Co": 0.74}, "chief_couplings": [{"pair": "Co–Co", "distance_Å": 2.27, "neighbours": 1, "spins": "parallel", "J_meV": 94.0}, {"pair": "Co–Co", "distance_Å": 3.05, "neighbours": 1, "spins": "opposed", "J_meV": -5.7}, {"pair": "Co–Co", "distance_Å": 4.11, "neighbours": 2, "spins": "opposed", "J_meV": -1.1}, {"pair": "Co–Co", "distance_Å": 4.72, "neighbours": 4, "spins": "half opposed", "J_meV": -3.0}, {"pair": "Co–Co", "distance_Å": 5.12, "neighbours": 2, "spins": "parallel", "J_meV": 10.9}, {"pair": "Co–Co", "distance_Å": 5.32, "neighbours": 2, "spins": "opposed", "J_meV": -4.7}, {"pair": "Co–Co", "distance_Å": 5.4, "neighbours": 8, "spins": "half opposed", "J_meV": 1.2}]}, "ground_state": {"method": "r²SCAN", "program": "our DFT code", "energy_above_hull_meV_per_atom": 6, "magnetic_order_without_4f_moments": "antiferromagnetic"}, "notes_on_the_results": {"notes": ["In this calculation it is a metal. The 4f spins of Dy are left out, since those electrons are held in the core. So these results are for the other spins alone. In the real crystal the 4f spins couple to those, which can change the order, its temperature and its magnons, most where the other spins' own couplings are weak.", "All of one atom's couplings add up to: Co +130 meV. In such a sum each counts as positive where it favours this order. The model fades them out between 12 and 24 Å, and each sum is of the faded ones, though the chief couplings are given whole. In the model, parallel spins lie 10 meV per spin above this order, with the structure held.", "Cooled in UppASD, the model ends in another collinear order, 3.1 meV per spin below this order. That gain is 4.5% of the cooled state's energy. In that state the Co–Co pairs at 4.72 Å that are parallel in this order have a mean cosine of −1.00, and the Co–Co pairs at 5.32 Å that are opposed in this order have a mean cosine of +1.00.", "In a classical Monte Carlo (UppASD) the cooled state orders at 215 K, against 529 K in mean field. Since that state isn't the collinear order that was calculated, neither of its temperatures is given as a value. Couplings from small turns may not hold so far from the calculated order, so they suggest only that turning some spins would lower it. Moments this small change their size as they turn, which the model leaves out, so the temperatures may be wrong by a factor of two or more.", "The response is on a k-mesh of 486 points, with a smearing of 0.1 eV.", "A metal's distant couplings converge slowly. In our test on 142 metals of up to 16 atoms, by the force theorem, a k-mesh 1.5 times as fine, with the couplings faded out by 36 Å, changed the mean-field temperature by a median 1%. It changed those stiffnesses and magnon speeds that we would give as values by a median 3%, and one in ten by over 14%, and it reversed the order's stability against small turns in 9 of the metals.", "The remaining notes are on the crystal's structure and ground state.", "In its magnetic order, a distortion strains the crystal by up to 0.3% and shifts atoms by up to 0.02 Å, which is averaged out in the structure that is given."]}, "run_times": {"this_property": ["Our DFT code, r²SCAN single point (10 atoms, 100 k-points, spin-polarised, light settings): 18 s on 4 vCPUs (AMD EPYC).", "Our DFT code, r²SCAN single point with exchange couplings (10 atoms, 486 k-points, spin-polarised): 9.6 min on 16 vCPUs (Intel Xeon).", "UppASD, classical Heisenberg Monte Carlo temperature scan with the model's ground state (4 spins and 2,534 couplings per cell, supercells of some thousands of spins): 5.3 min on 4 vCPUs (AMD EPYC).", "Together these used 2.9 vCPU-hours."]}}